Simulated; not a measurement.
{"material": "amorphous Sn₈₀Zn₂₀ oxide", "family": "amorphous oxide semiconductors", "design": {"base": "Sn", "second": "Zn", "second_percent": 20, "third": null, "third_percent": 0, "fourth": null, "fourth_percent": 0}, "nominal_atomic_percent": {"O": 64.29, "Sn": 28.57, "Zn": 7.14}, "method": "The learned potential PET-MAD-S 1.6 cooled 6 melts of about 98 atoms (starting temperature 3100 to 4100 K) at 76 to 210 K/ps, with its pressure corrected to DFT's, to 45% of their starting temperature, and then to 300 K in a few ps. r²SCAN+rVV10 then relaxed each glass's atoms and volume at 0 K. Springs kept the hot anions from pairing. So fast a quench leaves more disorder than a real glass has, and the composition may really crystallise or unmix. VASP then calculated the cells in r²SCAN+rVV10 at one k-point, without spin. A cell counts as relaxed if no force is over 0.15 eV/Å. A learned potential proposes how the ions follow a strain or a field, and directions in which it slides are pinned. That can leave one cell's modulus a fifth too high. The moduli are Voigt's averages, an upper bound. Neighbours are counted within 1.32 times the cation's usual distance to its three nearest anions, and their means are over the cations. The mean bond length averages each kind of bond's median. The formation energy is from the elements' crystals and molecules, whose runs had their own cutoff and k-meshes, with no correction. The electrons' responses are plain r²SCAN's. ε∞ is from our DFT code, by perturbation theory on a 3×3×3 mesh, with the cells as VASP had relaxed them. The ions' part of κ is VASP's, with Born charges from a finite field at one k-point. The spectrum is VASP's, of independent electrons on a 3×3×3 mesh, with the empty bands raised by HSE06's shift. Tauc's line is fitted where α is 30,000 to 200,000 per cm, and no gap is given where it ends well below the cells' lowest transitions. The index is at 633 nm, from our DFT code's ε∞, with that spectrum's dispersion.", "check_against_measurements": {"summary": "Against measurements on dense films and bulk glasses of oxides and oxynitrides, this method's mean error, and its root-mean-square error in a change, were: density 1% low and 5% (45 cases); Young's modulus 18% low and 21% (29 cases); index 1% high and 3% (34 cases); dielectric constant κ 3% low and 37% (76 cases); Tauc gap 13% low and 23% (31 cases, and 1 with no value). Over amorphous materials of all sorts, they were 1% high and 2% for 50 bond lengths, and 1% high and 13% for 53 coordination numbers. No formation energy or thermal conductivity was compared. Those cases had ε∞ from VASP's finite field at one k-point, so the index and κ with our DFT code's ε∞ haven't been compared with measurements.", "properties": {"density": {"bar": "met", "least_change_taken_as_resolved": "12%"}, "Young's modulus": {"bar": "missed, with an error in a change of 21% (23% among films), against a bar of 11% and 64% for predicting no change", "least_change_taken_as_resolved": "26%"}, "refractive index": {"bar": "missed, with an error in a change of 4.1% among films, against a bar of 3.5% and 19% for predicting no change", "least_change_taken_as_resolved": "7%"}, "dielectric constant κ": {"bar": "missed, with an error in a change of 37% (45% among films), against a bar of 15% and 90% for predicting no change", "least_change_taken_as_resolved": "57%"}, "mean bond length": {"bar": "missed, with an error in a change of 2.7% among films, against a bar of 2% and 22% for predicting no change", "least_change_taken_as_resolved": "4%"}, "mean coordination number": {"bar": "missed, with an error in a change of 13% (15% among films), against a bar of 10% and 69% for predicting no change", "least_change_taken_as_resolved": "17%"}}}, "density_g_per_cm3": {"mean": 6.489, "standard_error": 0.07, "cells": 6}, "youngs_modulus_gpa": {"mean": 120.211, "standard_error": 5.745, "cells": 6}, "refractive_index": {"mean": 2.144, "standard_error": 0.013, "cells": 4}, "static_dielectric_constant": {"mean": 14.685, "standard_error": 1.162, "cells": 4}, "mean_coordination": {"mean": 5.611, "standard_error": 0.059, "cells": 6}, "mean_bond_length_angstrom": {"mean": 2.058, "standard_error": 0.004, "cells": 6}, "formation_energy_ev_per_atom": {"mean": -1.719, "standard_error": 0.007, "cells": 6}, "reuss_lower_bound_on_youngs_modulus_gpa": 109.282, "neighbours": {"O": {"Sn": {"number": 2.587, "median_distance_angstrom": 2.067}, "Zn": {"number": 0.529, "median_distance_angstrom": 2.018}}, "Sn": {"O": {"number": 5.817, "median_distance_angstrom": 2.067}}, "Zn": {"O": {"number": 4.786, "median_distance_angstrom": 2.018}}}, "notes_on_the_results": {"remarks": ["1 of the 6 melts showed Bragg peaks at first, and ended amorphous only when cooled again, faster.", "HSE06's highest filled and lowest empty levels at Γ, which may be a defect's, lie 2.27, 2.01, 2.04, 2.22 eV apart in the cells. It puts the six levels on each side of the gap 1.17 eV further apart, on average, than r²SCAN does.", "No Tauc gap is given, since the fitted line ends below the cells' lowest transitions.", "The cells' own indices are 2.129, 2.180, 2.127, 2.138, and those cells' mean density is 6.448 g/cm³."]}, "run_times": ["melt and quench on the learned potential PET-MAD-S 1.6, 6 runs (98 to 101 atoms): 2,398 to 4,044 s each on 16 vCPUs (AMD EPYC, Intel Xeon).", "r²SCAN response to a field in our DFT code, 4 runs (98 to 101 atoms): 26 to 33 s each on one H100."]}